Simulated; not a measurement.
{"formula": "CoMnN2", "space_group": "I-42d", "property": "electric field gradients and quadrupole couplings", "method": {"name": "r²SCAN", "program": "dft", "known_error": "In our tests on 74 crystals, none a known magnet or with a U, 83 quadrupole couplings lay typically 10% from the measured ones, but small ones can be far off, and in four salts with nearly degenerate d orbitals Fe's Mössbauer splittings were mostly 1.6 to 3 times too large."}, "notes": ["The gradients are for atoms at rest. Vzz is the tensor's principal value of largest size. A coupling is the size of eQVzz/h, for the isotope's tabulated quadrupole moment Q (Stone, IAEA, INDC(NDS)-0833, 2021).", "The gradients are those of the magnetic state, whose order, uneven filling of the orbitals or slight distortion can give a site a gradient or an asymmetry that the structure's symmetry forbids. Where it makes a site's atoms differ, the largest is given. An NQR line leaves out the hyperfine field of that order, which would split it.", "The remaining notes are on the crystal's structure and ground state.", "r²SCAN can give a metal moments that are too large, or that the real one lacks, and can choose the wrong order.", "r²SCAN puts the magnetic metals Cr, Fe and Co too low in energy beside many of their compounds, so this crystal's energy above the hull may be too high."], "caution": "Some of these results are doubtful; see the notes after them.", "values": {"sites": {"Co": {"Vzz_1e21_V_per_m2": 0.96, "asymmetry": 0.0, "Vzz_axis": "along c", "isotope": "59Co", "quadrupole_coupling_size_MHz": 9.76, "highest_NQR_line_MHz": 2.09}, "Mn": {"Vzz_1e21_V_per_m2": -1.39, "asymmetry": 0.0, "isotope": "55Mn", "quadrupole_coupling_size_MHz": 11.1, "highest_NQR_line_MHz": 3.33}, "N": {"Vzz_1e21_V_per_m2": -1.1, "asymmetry": 0.86, "isotope": "14N", "quadrupole_coupling_size_MHz": 0.542, "highest_NQR_line_MHz": 0.523}}}, "structure": {"cell": {"a": 4.33, "c": 8.751}, "sites": [["Co", "4a", 0, 0, 0], ["Mn", "4b", 0, 0, 0.5], ["N", "8d", 0.2638, 0.25, 0.125]], "relaxed_in": "r²SCAN", "starting_structure": "a calculated one from the Alexandria database"}, "ground_state": {"method": "r²SCAN", "program": "dft", "energy_above_hull_meV_per_atom": 52, "magnetic_order": "ferrimagnetic"}, "notes_on_the_results": {"notes": ["By Löwdin's projections, Co's d orbitals hold 7.45 electrons, and dxy + dx²−y² − (dxz + dyz)/2 − dz² is +0.01, with z along the axis of Vzz. These counts move charge from anions to cations, so they compare only between sites with like neighbours, and to about 0.03 electron. A positive imbalance makes Vzz more positive, but uneven p orbitals, which aren't counted, often outweigh it.", "At Mn and N, a coarser mesh of k-points may change the gradient by up to a quarter, or by 0.04 × 10²¹ V/m² where it is small.", "Where the asymmetry is near 1, Vzz's sign and axis say little."]}, "run_times": {"this_property": ["r²SCAN single point with electric field gradients, 2 runs (8 atoms, spin-polarised): 44 s (2,304 k-points) and 64 s (4,800 k-points) on 16 vCPUs (AMD EPYC).", "r²SCAN single point (8 atoms, 1,024 k-points, spin-polarised): 56 s on 4 vCPUs (AMD EPYC).", "Together these used 33 vCPU-minutes."]}}